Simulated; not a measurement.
{"formula": "Ba5In4Te4S7", "space_group": "Imm2", "property": "the gap in a hybrid whose exact exchange follows the crystal's screening at every distance", "method": {"name": "a range-separated dielectric-dependent hybrid, starting from the crystal as relaxed in r²SCAN+rVV10", "program": "dft", "run_in": "DD-RSH-CAM with spin–orbit coupling", "in_general": "DD-RSH-CAM (Chen et al., 2018, Phys. Rev. Materials 2, 073803) has full exact exchange at short range, and at long range a share 1/ε∞, by r²SCAN. Elements beyond Ni bring spin–orbit coupling, except beside some lanthanides. Zero-point motion is omitted. On 37 semiconductors without O or Cu, at measured cells, its mean error was 0.16 eV, and plain HSE06's 0.22. Many oxides' gaps are 0.5 to 1 eV too wide. The DFT code gives the permittivity, the screening and the levels. Our own scripts fit the range, and find the band edges, taking levels between the k-mesh's points from a like hybrid of shorter range."}, "structure": {"cell": {"a": 4.391, "b": 39.104, "c": 7.361}, "sites": [["Ba", "2a", 0, 0, 0], ["Ba", "4d", 0, 0.1134, 0.1506], ["Ba", "4d", 0, 0.1846, 0.6505], ["In", "4d", 0, 0.302, 0.6298], ["In", "4d", 0, 0.4458, 0.0092], ["Te", "4d", 0, 0.0893, 0.6524], ["Te", "4d", 0, 0.2407, 0.0633], ["S", "2b", 0, 0.5, 0.1831], ["S", "4d", 0, 0.3418, 0.8835], ["S", "4d", 0, 0.3474, 0.3977], ["S", "4d", 0, 0.4476, 0.6744]], "relaxed_in": "r²SCAN+rVV10", "starting_structure": "a measured one from the Crystallography Open Database"}, "values": {"band_gap_by_DD-RSH-CAM_in_eV": 2.42, "excess_of_the_least_direct_gap_over_the_band_gap_by_DD-RSH-CAM_in_eV": 0.01, "electronic_permittivity_by_r²SCAN": 5.89, "inverse_range_of_the_screening_in_Å⁻¹": 1.19}, "notes_on_the_results": {"notes": ["The DFT code calculated the crystal as relaxed in r²SCAN+rVV10, with no atom moved, and made its orbitals self-consistent in the dielectric-dependent hybrid DD-RSH-CAM. Here its share of exact exchange falls from 100% at short range to 17.0% at long range, and the rest is PBE's. The share is half way down when two electrons are 0.40 Å apart.", "The share at long range is the inverse of the electronic permittivity, which by perturbation theory in r²SCAN is 5.89, the mean of the principal values 5.49, 5.68 and 6.49.", "The inverse range, μ = 1.19 Å⁻¹, is fitted to the screening, as calculated at 1442 wavevectors in the random-phase approximation on r²SCAN's bands.", "Band gap in DD-RSH-CAM, with spin–orbit coupling: 2.42 eV, indirect, from a point near k = (0.04, 0.04, 0) to Γ. At their nearest, the two edges' k-points lie 0.06 Å⁻¹ apart. The least direct gap is 2.43 eV, at Γ. Without the coupling the band gap is 2.51 eV. The change that the coupling makes was found on a coarser k-mesh. Here k is in the reciprocal axes of the conventional cell."]}, "run_times": {"this_calculation": ["r²SCAN DFPT permittivity and Born charges with their ground state (20 atoms, 40 k-points, 360-point k-mesh for the density and further k-points of its own for the field's response): 5.7 min on 16 vCPUs (Intel Xeon).", "RPA@r²SCAN dielectric matrix at one q-point with its ground state (20 atoms, 4 k-points, 2,636 empty bands, 100 eV screening cutoff): 3.3 min on 16 vCPUs (AMD EPYC).", "DD-RSH-CAM single point (20 atoms, 36 k-points): 4.3 min on 32 vCPUs (AMD EPYC).", "DD-RSH-CAM single point (20 atoms, 15 k-points): 2.9 min on 16 vCPUs (AMD EPYC).", "DD-RSH-CAM's screened stand-in single point with band energies (20 atoms, 36 k-points, bands at 3 k-points): 5.3 min on 32 vCPUs (AMD EPYC).", "DD-RSH-CAM's screened stand-in single point with band energies (20 atoms, 15 k-points, bands at 5 k-points): 7.5 min on 16 vCPUs (AMD EPYC).", "r²SCAN+SOC single point with band energies (20 atoms, 15 k-points, with a search for the band edges over many further k-points): 5 s on one H100 GPU.", "DD-RSH-CAM+SOC single point (20 atoms, 15 k-points): 21 min on 32 vCPUs (Intel Xeon).", "DD-RSH-CAM's screened stand-in+SOC single point with band energies (20 atoms, 15 k-points, bands at 2 k-points): 97 min on 8 vCPUs (AMD EPYC).", "Together these used 34 vCPU-hours and 5 s of an H100."]}}